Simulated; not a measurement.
{"formula": "C5H10N3O4P", "space_group": "P-1", "property": "spin–orbit splittings at the band edges", "method": {"name": "r²SCAN with spin–orbit coupling", "program": "dft", "known_error": "In our tests on 11 semiconductors with no atom heavier than tellurium, r²SCAN's split-off energies were typically 5% under the measured ones (in Carrier and Wei, arXiv:cond-mat/0403409), while its gaps are usually too narrow, and its spin splittings have had only one test against measurement (Sakano et al., arXiv:1205.3005)."}, "notes": ["The bands, and so the gap, were made self-consistent with spin–orbit coupling, with no atom moved.", "The crystal has an inversion, which with time reversal keeps every level twofold, so no band's spins are split.", "Coordinates of k are in the reciprocal axes of the conventional cell.", "The remaining notes are on the crystal's structure and ground state.", "In a crystal of molecules, the gap in r²SCAN+rVV10 was typically 35 to 45% narrower than by G₀W₀ in our tests."], "values": {"r²SCAN_gap_without_the_coupling_eV": 3.39, "r²SCAN_gap_with_the_coupling_eV": 3.39, "valence_top_at": "near k = (0.25, −0.5, 0.25)", "conduction_bottom_at": "near k = (0.13, 0, −0.54)", "valence_spin_splitting_meV": 0, "valence_spin_splitting_coefficient_α_eV_Å": 0, "conduction_spin_splitting_meV": 0, "conduction_spin_splitting_coefficient_α_eV_Å": 0}, "structure": {"cell": {"a": 6.09, "b": 7.199, "c": 9.87, "alpha": 99.25, "beta": 99.41, "gamma": 103.06}, "sites": [["C", "2i", 0.0179, 0.4412, 0.1986], ["C", "2i", 0.1425, 0.7746, 0.0109], ["C", "2i", 0.1983, 0.5291, 0.7865], ["C", "2i", 0.2294, 0.5407, 0.3079], ["C", "2i", 0.3841, 0.6311, 0.8897], ["H", "2i", 0.0344, 0.0895, 0.8633], ["H", "2i", 0.0738, 0.1665, 0.4706], ["H", "2i", 0.1889, 0.6185, 0.4005], ["H", "2i", 0.218, 0.4326, 0.6959], ["H", "2i", 0.2652, 0.9764, 0.1949], ["H", "2i", 0.3192, 0.4333, 0.3377], ["H", "2i", 0.3488, 0.6435, 0.2664], ["H", "2i", 0.4989, 0.8303, 0.0806], ["H", "2i", 0.4375, 0.1226, 0.4382], ["H", "2i", 0.4389, 0.3738, 0.11], ["P", "2i", 0.2794, 0.9737, 0.6476], ["O", "2i", 0.0601, 0.7985, 0.5845], ["O", "2i", 0.2921, 0.1206, 0.5522], ["O", "2i", 0.2845, 0.0542, 0.7989], ["O", "2i", 0.4907, 0.8803, 0.6477], ["N", "2i", 0.0448, 0.3237, 0.0874], ["N", "2i", 0.1241, 0.8968, 0.1214], ["N", "2i", 0.3553, 0.7522, 1.0004]], "relaxed_in": "r²SCAN+rVV10", "starting_structure": "a measured one from the Crystallography Open Database"}, "ground_state": {"method": "r²SCAN+rVV10", "program": "dft", "energy_above_hull_meV_per_atom": 126, "magnetic_order": "none"}, "notes_on_the_results": {"notes": ["Without the coupling, neither edge is a threefold level that lies clear of the other bands, so no split-off energy is given.", "The remaining notes are on the crystal's structure and ground state.", "Its volume ends 6% smaller than in the measured structure from which it began. The calculation leaves out thermal and zero-point expansion.", "Another structure of this formula, in space group P-1 too, made of separate C₅H₈N₃ and H₂PO₄ groups whose atoms are bonded differently, lies 17 meV per atom below the crystal."]}, "run_times": {"this_property": ["r²SCAN single point, 2 runs (46 atoms): 6 s (24 k-points) and 19 s (112 k-points) on 16 vCPUs.", "r²SCAN single point with band energies, 3 runs (46 atoms, 24 k-points): from 10 s (bands at 30 k-points) to 25 s (bands at 118 k-points) on 16 vCPUs (AMD EPYC), summing to 47 s.", "r²SCAN+SOC single point with band energies (46 atoms, 24 k-points, with a search for the band edges over many further k-points): 18 s on 16 vCPUs (AMD EPYC).", "Together these used 24 vCPU-minutes."]}}